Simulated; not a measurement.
{"formula": "RbMnCl3", "space_group": "P6_3/mmc", "property": "band gap", "method": {"name": "HSE06, without phonons or spin–orbit coupling", "program": "dft"}, "notes": ["Excitations within a partly filled d shell can absorb light far below this gap.", "The remaining notes are on the crystal's structure and ground state.", "r²SCAN+U+rVV10 can choose the wrong magnetic order, or give one to a crystal that really has none."], "structure": {"cell": {"a": 7.115, "c": 17.742}, "sites": [["Rb", "2b", 0, 0, 0.25], ["Rb", "4f", "1/3", "2/3", 0.086], ["Mn", "2a", 0, 0, 0], ["Mn", "4f", "1/3", "2/3", 0.6614], ["Cl", "6h", 0.5042, 0.0084, 0.25], ["Cl", "12k", 0.1659, 0.3318, 0.5821]], "relaxed_in": "r²SCAN+U+rVV10 (U = 1.7 eV on Mn)", "starting_structure": "a calculated one from the Materials Project"}, "values": {"band_gap_eV": 5.51, "gap_type": "indirect, but nearly direct", "valence_top_at": "A", "conduction_bottom_at": "Γ", "least_direct_gap_eV": 5.53, "least_direct_gap_at": "Γ", "sizes_of_the_largest_moments_within_atomic_spheres_μB": {"Mn": 4.45}}, "measured": ["Measured on RbMnCl3 (phase not stated): ordered moment 3.9 μB (for Mn, 4.2 K, from (100)+(003)+(101) magnetic lines, neutron diffraction).", "Measured on RbMnCl3 (phase not stated): ordered moment 4.2 μB (for Mn, 4.2 K, from (102) magnetic line, neutron diffraction)."], "ground_state": {"method": "r²SCAN+U+rVV10", "program": "dft", "energy_above_hull_meV_per_atom": 0, "band_gap_eV": 4.67, "magnetic_order": "antiferromagnetic"}, "notes_on_the_results": {"notes": ["At their nearest, the two edges' k-points lie 0.18 Å⁻¹ apart."], "on_the_method": {"known_error": "We have no test on such salts of divalent manganese, and in our tests on ten ionic halides without moments, to which it gave 4 to 6 eV, HSE06 was 1.1 to 2.6 eV narrower than the measured band gap."}}, "run_times": {"this_property": ["HSE06 single point with band energies (30 atoms, 18 k-points, bands at 3 k-points, spin-polarised): 70 s on 32 vCPUs (AMD EPYC)."]}}